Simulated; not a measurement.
{"formula": "PbLuF5", "space_group": "C2/c", "property": "orbital make-up of the electronic states", "method": {"name": "r²SCAN, with Löwdin's projections of the states", "program": "our DFT code", "known_error": "In our tests on 61 crystals, our DFT code and VASP agreed within 0.05 eV on a centre and 1 point on a share nine times in ten, but another choice of orbitals often changes a share by 10 to 60% of itself, and typically moves a centre by 0.1 eV, or by 0.3 for an early metal's d and 0.7 for a metal's p."}, "notes": ["Our DFT code projects the states on free atoms' orbitals, made orthogonal by Löwdin's method, and our own script averages over energy, so counts and shares are approximate.", "A shell's centre is the mean energy of the middle 80% of its filled states, over all its element's atoms, and its marks are the means around their 10% and 90% points. Its count includes its share of the bonds, so a formally empty shell has one too.", "What a shell has below the lowest energy that is counted, as in the 2s bands of N, O and F, is left out, so its count can be short.", "Energies are from the valence-band top, and states are counted down to −12 eV, or −17 for Pb 6s. A shell may have gaps between its marks, so its centre is a mean and needn't be a level. Weight in a distant band can pull a mark far out, and the centre too.", "The shares of the highest filled and the lowest empty state are means over any states that are degenerate with them. Those within 0.3 eV can differ, since a flatter band nearby can outweigh that state.", "The rest of the states lies in shells that aren't named, such as most elements' outer s, or in no orbital, as between the atoms. Most metals' empty p shells aren't projected on, so their neighbours' counts and shares take in part of that weight.", "The d shell of Lu is wide enough to take in part of the neighbours' states, so its weight in the filled states can be too high.", "r²SCAN puts Lu's filled 4f levels too high, so their centre is too shallow, and their share of the highest filled states can be too high.", "These states are calculated without spin–orbit coupling, which would split Lu 4f and Pb 6p.", "The remaining notes are on the crystal's structure and ground state.", "Without spin–orbit coupling, the gap in r²SCAN of a halide of Tl or Pb is typically about 10% too narrow.", "With spin–orbit coupling a gap in r²SCAN is usually too narrow, so it needn't be nearer the real one than the gap without."], "values": {"filled_shells": {"Pb 6s": {"electrons_per_atom": 1.9, "centre_eV": -4.02, "lower_mark_eV": -6.2, "upper_mark_eV": -0.1}, "Pb 6p": {"electrons_per_atom": 0.6, "centre_eV": -3.27, "lower_mark_eV": -4.0, "upper_mark_eV": -1.8}, "Lu 5d": {"electrons_per_atom": 1.0, "centre_eV": -3.3, "lower_mark_eV": -4.8, "upper_mark_eV": -1.9}, "Lu 4f": {"electrons_per_atom": 14.0, "centre_eV": -0.84, "lower_mark_eV": -1.5, "upper_mark_eV": -0.6}, "F 2p": {"electrons_per_atom": 5.6, "centre_eV": -2.46, "lower_mark_eV": -3.8, "upper_mark_eV": -1.0}}, "shares_within_0.3_eV_of_the_valence_band_top_percent": {"F 2p": 57, "Pb 6s": 29, "Lu 4f": 13, "Lu 5d": 1, "the rest": 1}, "shares_within_0.3_eV_of_the_conduction_band_bottom_percent": {"Pb 6p": 71, "Lu 5d": 8, "F 2p": 6, "the rest": 15}, "shares_of_the_highest_filled_state_percent": {"F 2p": 59, "Pb 6s": 32, "Lu 4f": 7, "Lu 5d": 1, "the rest": 1}, "shares_of_the_lowest_empty_state_percent": {"Pb 6p": 70, "Lu 5d": 9, "F 2p": 5, "the rest": 16}}, "structure": {"cell": {"a": 4.274, "b": 15.666, "c": 5.698, "beta": 93.03}, "sites": [["Pb", "4e", 0, 0.1748, 0.25], ["Lu", "4e", 0, 0.4254, 0.25], ["F", "4e", 0, 0.8801, 0.25], ["F", "8f", 0.0097, 0.3128, 0.0072], ["F", "8f", 0.2304, 0.4641, 0.5967]], "relaxed_in": "r²SCAN", "starting_structure": "a calculated one, made by putting other elements into a structure from the Materials Project or the Crystallography Open Database and relaxing it with the learned potential PET-OMat"}, "ground_state": {"method": "r²SCAN", "program": "our DFT code", "energy_above_hull_meV_per_atom": 12, "magnetic_order": "none"}, "run_times": {"this_property": ["Our DFT code, r²SCAN single point with density of states (14 atoms, 180 k-points, 1,960-point k-mesh for the density of states): 43 s on 16 vCPUs (AMD EPYC)."]}}